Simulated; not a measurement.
{"formula": "InCrTe2", "space_group": "R3m", "property": "magnetic ground state among collinear orders", "method": {"name": "r²SCAN+rVV10", "program": "dft", "known_error": "On metals of V to Ni other than oxides and halides in our tests, it told rightly whether a magnet has a net moment or is an antiferromagnet in 82 of 96, made strong magnets' net moments 14% too large on average, and gave moments to 13 of 22 that have no magnetic order. Its competing phases and elements may have used any of our builds. Put on one zero, their energies agreed within 0.13 meV per atom in nine of ten, but about one magnetic run in fifty ended in another state."}, "notes": ["The moments are spins alone, and a site's is that within a sphere whose radius is about 0.4 of its atom's shortest bond.", "A label such as Te1 counts that element's sites, in the structure's order.", "The values with spin–orbit coupling rest on a further run, with no atom moved and the spins started along c. All the others leave it out.", "Plain r²SCAN's moments in the antiferromagnetic metals that we tested were about right where the measured ones are large, but 1 to 2 μB too high where those are about 2 μB or less. Plain r²SCAN also gives moments, small or large, to many metals that have no magnetic order.", "r²SCAN puts the magnetic metals Cr, Fe and Co too low in energy beside many of their compounds, so this crystal's energy above the hull may be too high."], "caution": "Some of these results are doubtful; see the notes after them.", "values": {"magnetic_order": "antiferromagnetic", "kind_of_order_is_decided_in_this_method": true, "net_moment_μB_per_formula_unit": 0.0, "site_moments_μB": {"Cr": [3.36, -3.36], "Te1": [0.14, -0.14], "Te2": [0.11, -0.11]}, "with_spin_orbit": {"sizes_of_spin_moments_μB": {"Cr": 3.37}}, "without_it_on_the_same_k_points": {"sizes_of_spin_moments_μB": {"Cr": 3.37}}, "list_of_orders": [{"order": "spins opposed in none of the Cr–Cr pairs at 4.04 Å and half at 8.04 Å", "energy_meV_per_magnetic_atom": -5.2}, {"order": "the ground state's order (spins opposed in none of the Cr–Cr pairs at 4.04 Å and all at 8.04 Å)", "energy_meV_per_magnetic_atom": -3.5}, {"order": "parallel spins", "energy_meV_per_magnetic_atom": 0}, {"order": "spins opposed in 1/3 of the Cr–Cr pairs at 4.04 Å and 5/6 at 8.04 Å", "energy_meV_per_magnetic_atom": 54}]}, "structure": {"cell": {"a": 4.059, "c": 22.844}, "sites": [["In", "3a", 0, 0, 0], ["Cr", "3a", 0, 0, 0.1657], ["Te", "3a", 0, 0, 0.5628], ["Te", "3a", 0, 0, 0.7658]], "relaxed_in": "r²SCAN+rVV10", "starting_structure": "a calculated one from the Alexandria database"}, "ground_state": {"method": "r²SCAN+rVV10", "program": "dft", "energy_above_hull_meV_per_atom": 62}, "notes_on_the_results": {"notes": ["By their coarse meshes of k-points, the list's energies can be several meV off.", "Spins are parallel out to 7.03 Å, and opposed in all of the Cr–Cr pairs at 7.97 Å and in none at 8.12 Å. The spins form alternating (001) layers, 7.6 Å apart.", "This is the lowest state found from seven collinear starts. The list's distances and energies, per Cr, are from rougher runs with fewer k-points, on the structure relaxed from parallel spins. With the two compared states relaxed and with the full k-points, this state lies 6.2 meV per Cr below parallel spins. The order that is lowest in the list ends 2.3 meV per Cr above this one. The list leaves out further states, from +81 up."]}}